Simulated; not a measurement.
{"film": "amorphous ZrO₂", "guest": "Co", "method": "Plane-wave PAW DFT in our DFT code, at Γ, in fixed periodic cells with one added atom of the guest. Many starts were proposed by a learned potential, and r²SCAN found every structure here, with a cutoff of 330 eV, coarse grids and a held total spin. Energies are single points at those structures, with a free spin and the program's search for lower electronic states, in r²SCAN, r²SCAN+rVV10 and PBEsol at 570 eV, and in HSE06 and DD-PBE0 at 510 eV. (The cutoffs are smooth, and the program's warnings quote their upper ends, 10% higher.) Another method may prefer another site, spin or path than r²SCAN's. DD-PBE0 is PBE0 with 1/ε∞ of exact exchange, here 0.22. A full shell with a wide gap was tested for a magnetic state only in r²SCAN. There is no spin–orbit coupling, and no thermal or zero-point term. A cell's highest filled and lowest empty Kohn–Sham levels are given where they lie at the guest, shifted for its images, which can put them outside the gap.", "cells": "The film is modelled by 6 periodic cells, with no surface, which were chosen from 12 for a low energy and a wide gap. First the learned potential PET-MAD-S 1.6 quenched them from the melt at a median rate of about 70 K/ps, with springs to keep hot anions from pairing. r²SCAN, in an earlier build of our DFT code, then aged each by keeping whichever of over 100 local disturbances lowered it, and r²SCAN+rVV10 relaxed it to zero stress. This record uses 3 of them.", "check_against_measurements": "We found no measured energy of solution or charge level to check these against. Ten ions' bonds in silica, two silicate glasses and As₂Se₃ were a mean of 3.7% from those in X-ray absorption, and mostly too long, which missed our mark of 3%. The measured ions have compensating charges nearby, which these lack, and six are in a glass of another composition.", "known_errors": "Cells scatter by a median 0.14 eV, and in 10 trials another seed's first search moved the stablest energy by a mean of 0.15 eV (each about 6% of a typical one), and at worst by 0.65 eV. In cells four times as large, 9 energies at charge +1 moved by a mean of 0.02 eV (about 1%), 16 at +2 by 0.10 eV (2%), and 10 at higher charges by 0.25 eV (5%), and at worst by 0.53 eV. About a tenth of charged sites have a potential that is centred away from the guest, and can be further off. VASP's r²SCAN, at the same structures, differed from 21 energies of solution by a mean of 0.04 eV (1.5%). A search twice as hard found a site over 0.1 eV lower for 16 of 81 charges, and ended that much higher for 3. Real films have rarer and deeper sites, and other defects, than a few small cells do, and their density may differ.", "film_alone": {"atoms_in_a_cell": {"O": 72, "Zr": 36}, "density_g_per_cm3": 5.51, "r²SCAN_permittivity_at_Γ_as_a_median_of_three_cells": {"static": 21.48, "optical": 4.61}, "gap_at_Γ_eV": {"r²SCAN": 4.1, "r²SCAN+rVV10": 4.09, "PBEsol": 3.59, "HSE06": 5.17, "DD-PBE0": 5.66}}, "definitions": "An energy of solution is that of moving one atom from its own crystal (ferromagnetic hcp Co, relaxed in each semilocal method on a dense mesh), or from the vacuum, to the lowest site found in a cell. Any electrons go to or from the middle of that method's gap. A real contact sets another Fermi level, and each eV higher adds the charge × 1 eV, so a negative energy needn't mean that the metal dissolves. A charge is the whole cell's, and needn't be the guest's oxidation state. Its images are corrected by Kumagai and Oba's scheme. Charges from −1 to +3 were tried. A learned potential relaxed over 100 starts in a cell, in its voids and its bonds, and at each charge r²SCAN relaxed the lowest few and some others. In cell 1 r²SCAN also started from low sites found there for Cu, Al and W. In cell 2 r²SCAN also started from low sites found there for Mo, Sn and Li. In cell 3 r²SCAN also started from low sites found there for Ni, Ti and Ga. The guest replaces no atom, so a slow reaction with the film could end lower. A charge has values only if r²SCAN leaves no loose electron, hole or spin in the film in at least half of the cells, though the film's own bonds may take up or give a pair of electrons. A level under 0 or over the gap lies in a band. Two of the film's atoms count as bonded up to 0.33 Å over their covalent radii's sum, unless both are Si, Ge, B or P and they share two or more N, O or C neighbours. A bond is listed as broken or made only if their distance also changes by over 0.5 Å, and a metal's contacts with metals, Si or Ge aren't listed.", "stablest_charge_at_mid-gap": {"r²SCAN": "+2", "r²SCAN+rVV10": "+2", "PBEsol": "+2", "HSE06": "+2", "DD-PBE0": "+2"}, "its_mean_energy_of_solution_eV": {"from_its_crystal": {"r²SCAN": -0.45, "r²SCAN+rVV10": -0.57, "PBEsol": 0.69}, "from_the_free_atom": {"r²SCAN": -5.08, "r²SCAN+rVV10": -5.46, "PBEsol": -5.13, "HSE06": -4.91, "DD-PBE0": -4.89}}, "references'_moments_μB": {"the_free_atom": 3.0, "an_atom_of_its_crystal": {"r²SCAN": 1.8, "r²SCAN+rVV10": 1.7, "PBEsol": 1.6}}, "mean_charge_levels_over_the_valence_edge_eV": {"r²SCAN": {"+3/+2": 1.11, "+2/+1": 2.8}, "r²SCAN+rVV10": {"+3/+2": 1.1, "+2/+1": 2.79}, "PBEsol": {"+3/+2": 1.17, "+2/+1": 2.26}, "HSE06": {"+3/+2": 1.39, "+2/+1": 3.91}, "DD-PBE0": {"+3/+2": 1.68, "+2/+1": 4.04}}, "methods_agree_on": {"the_stablest_charge": true, "the_sign_from_its_crystal": false, "the_sign_from_the_free_atom": true}, "by_charge": {"+1": {"mean_from_its_crystal_eV": {"r²SCAN": 0.3, "r²SCAN+rVV10": 0.18, "PBEsol": 1.15}, "mean_from_the_free_atom_eV": {"r²SCAN": -4.33, "r²SCAN+rVV10": -4.71, "PBEsol": -4.67, "HSE06": -3.59, "DD-PBE0": -3.67}, "r²SCAN_lowest_sites": {"cell 1": {"from_its_crystal_eV": 0.4, "charge_correction_in_that_eV": 0.09, "film's_bonds_changed": "none", "neighbours_Å": "O 2.01, O 2.07, O 2.11, O 2.16, O 2.46", "guest's_Bader_charge_e": 0.9, "cell's_moment_μB": 2.0, "guest's_Hirshfeld_moment_μB": 1.96, "highest_filled_level": {"over_the_film's_valence_edge_eV": 2.52, "share_on_the_guest": 0.82}, "atoms_within_3.6_Å_of_the_guest_xyz": "O -0.74 1.74 -0.67; O 1.30 -1.22 1.05; O -1.47 -1.52 0.05; O -0.18 -0.25 -2.14; O -1.53 0.70 1.79; O 2.05 1.24 1.42; Zr 2.87 -0.20 0.09; O 2.34 1.55 -1.20; Zr 0.06 -3.06 0.38; Zr -2.17 0.54 -2.14; O 0.76 -2.76 -1.58; Zr -2.38 -1.20 1.99; Zr -1.96 2.58 0.81; O 2.73 -0.94 -1.79; Zr 0.84 3.11 -1.06; Zr 1.69 0.53 -2.97; O -3.25 1.32 -0.47; Zr 1.96 -0.26 2.96"}, "cell 2": {"from_its_crystal_eV": 0.31, "charge_correction_in_that_eV": 0.09, "film's_bonds_changed": "none", "neighbours_Å": "O 1.88, O 1.95, O 2.26", "guest's_Bader_charge_e": 0.83, "cell's_moment_μB": 2.0, "guest's_Hirshfeld_moment_μB": 1.98, "highest_filled_level": {"over_the_film's_valence_edge_eV": 2.22, "share_on_the_guest": 0.78}, "atoms_within_3.6_Å_of_the_guest_xyz": "O -1.13 -0.79 -1.28; O 0.84 -0.13 1.76; O -0.48 2.19 0.30; O 2.67 0.04 -0.50; Zr 0.30 -2.10 2.05; Zr -2.38 -1.88 0.07; O -2.95 0.23 0.73; O 1.08 -0.12 -2.92; Zr -2.06 1.96 1.53; Zr 2.84 0.16 1.55; O -0.57 -3.21 0.50; O -1.65 -1.50 2.54; O 1.58 2.46 -1.74; Zr -1.00 -0.31 -3.24; O 1.32 -2.57 -1.83; O 2.06 -2.68 1.18"}, "cell 3": {"from_its_crystal_eV": 0.19, "charge_correction_in_that_eV": -0.01, "film's_bonds_changed": {"broken": {"Zr–O": 12}, "made": {"Zr–O": 11}}, "neighbours_Å": "O 2.03, O 2.08, O 2.16, O 2.25, O 2.39", "guest's_Bader_charge_e": 0.91, "cell's_moment_μB": 2.0, "guest's_Hirshfeld_moment_μB": 1.98, "highest_filled_level": {"over_the_film's_valence_edge_eV": 2.66, "share_on_the_guest": 0.87}, "atoms_within_3.6_Å_of_the_guest_xyz": "O 1.66 -0.96 -0.66; O 1.00 0.16 1.82; O -0.18 0.19 -2.14; O -0.91 -1.70 1.17; O -1.58 1.07 1.44; O 0.41 2.56 -0.55; Zr -1.32 1.91 -1.61; Zr 0.63 -1.82 -2.19; Zr 0.68 -1.75 2.66; O -3.05 0.74 -1.23; Zr -2.54 -0.59 2.14; Zr -0.13 1.45 3.07"}}}, "+2": {"mean_from_its_crystal_eV": {"r²SCAN": -0.45, "r²SCAN+rVV10": -0.57, "PBEsol": 0.69}, "mean_from_the_free_atom_eV": {"r²SCAN": -5.08, "r²SCAN+rVV10": -5.46, "PBEsol": -5.13, "HSE06": -4.91, "DD-PBE0": -4.89}, "r²SCAN_lowest_sites": {"cell 1": {"from_its_crystal_eV": -0.17, "charge_correction_in_that_eV": 0.32, "film's_bonds_changed": "none", "neighbours_Å": "O 1.94, O 1.99, O 2.02, O 2.10, O 2.36", "guest's_Bader_charge_e": 1.32, "cell's_moment_μB": 3.0, "guest's_Hirshfeld_moment_μB": 2.6, "highest_filled_level": {"over_the_film's_valence_edge_eV": 0.87, "share_on_the_guest": 0.79}, "lowest_empty_level": {"over_the_film's_valence_edge_eV": 2.77, "share_on_the_guest": 0.78}, "atoms_within_3.6_Å_of_the_guest_xyz": "O -0.46 1.70 -0.81; O -1.27 -1.53 -0.15; O 1.46 -1.20 0.70; O -1.27 0.64 1.54; O -0.01 -0.28 -2.34; O 2.26 1.18 1.19; Zr -2.21 -1.26 1.80; Zr 0.26 -3.12 0.15; Zr 3.15 -0.24 -0.12; Zr -2.01 0.50 -2.42; Zr -1.75 2.60 0.58; O 2.54 1.49 -1.40; O -3.00 1.29 -0.70; O 0.94 -2.80 -1.80; Zr 2.16 -0.26 2.76; Zr 1.06 3.10 -1.28"}, "cell 2": {"from_its_crystal_eV": -0.54, "charge_correction_in_that_eV": 0.29, "film's_bonds_changed": {"broken": {"Zr–O": 1}}, "neighbours_Å": "O 2.00, O 2.08, O 2.10, O 2.10, O 2.13, O 2.37", "guest's_Bader_charge_e": 1.35, "cell's_moment_μB": 3.0, "guest's_Hirshfeld_moment_μB": 2.62, "highest_filled_level": {"over_the_film's_valence_edge_eV": 1.11, "share_on_the_guest": 0.84}, "lowest_empty_level": {"over_the_film's_valence_edge_eV": 3.03, "share_on_the_guest": 0.8}, "atoms_within_3.6_Å_of_the_guest_xyz": "O -1.36 1.46 0.04; O 1.87 0.86 -0.28; O 0.80 -0.23 1.93; O 0.87 -1.72 -0.85; O -1.60 -0.97 1.01; O -0.13 0.51 -2.31; Zr -0.33 -1.56 -2.68; Zr -2.55 0.96 1.62; O 0.10 2.87 -1.36; Zr 2.24 1.27 1.86; Zr 2.97 -0.98 -0.70; Zr 1.70 1.67 -2.20; Zr -0.46 -1.41 2.97; Zr -1.64 2.07 -2.33; O 0.21 -3.05 1.76; O 1.32 3.05 1.31; Zr -0.67 3.48 0.47"}, "cell 3": {"from_its_crystal_eV": -0.65, "charge_correction_in_that_eV": 0.12, "film's_bonds_changed": {"broken": {"Zr–O": 11}, "made": {"Zr–O": 11}}, "neighbours_Å": "O 1.92, O 1.93, O 2.01, O 2.10", "guest's_Bader_charge_e": 1.34, "cell's_moment_μB": 3.0, "guest's_Hirshfeld_moment_μB": 2.61, "highest_filled_level": {"over_the_film's_valence_edge_eV": 0.79, "share_on_the_guest": 0.79}, "lowest_empty_level": {"over_the_film's_valence_edge_eV": 2.97, "share_on_the_guest": 0.84}, "atoms_within_3.6_Å_of_the_guest_xyz": "O 1.08 -1.48 -0.56; O 0.43 -0.33 1.85; O -0.13 1.95 -0.46; O -0.77 -0.32 -1.93; O -2.16 0.58 1.55; Zr -1.96 1.44 -1.55; O -1.52 -2.33 1.35; O 1.82 0.89 -2.34; O 2.62 1.51 0.85; Zr 0.04 -2.35 -2.12; Zr 1.91 2.40 -0.89; Zr -0.71 0.94 3.19; Zr 2.48 0.26 2.51; Zr 0.08 -2.29 2.74"}}}, "+3": {"mean_from_its_crystal_eV": {"r²SCAN": 0.49, "r²SCAN+rVV10": 0.38, "PBEsol": 1.32}, "mean_from_the_free_atom_eV": {"r²SCAN": -4.13, "r²SCAN+rVV10": -4.51, "PBEsol": -4.5, "HSE06": -3.72, "DD-PBE0": -3.74}, "r²SCAN_lowest_sites": {"cell 1": {"from_its_crystal_eV": 0.83, "charge_correction_in_that_eV": 0.66, "film's_bonds_changed": {"broken": {"Zr–O": 7}, "made": {"Zr–O": 6}}, "neighbours_Å": "O 1.80, O 1.86, O 1.93, O 1.95, O 2.19", "guest's_Bader_charge_e": 1.52, "cell's_moment_μB": 2.0, "guest's_Hirshfeld_moment_μB": 1.82, "highest_filled_level": {"over_the_film's_valence_edge_eV": 0.06, "share_on_the_guest": 0.68}, "lowest_empty_level": {"over_the_film's_valence_edge_eV": 1.67, "share_on_the_guest": 0.48}, "atoms_within_3.6_Å_of_the_guest_xyz": "O 1.75 0.07 -0.42; O 0.51 0.74 1.62; O -0.38 0.31 -1.86; O -1.85 -0.09 0.60; O -0.04 -2.09 -0.67; Zr -0.61 -1.65 -2.52; Zr -1.39 0.93 2.63; Zr 1.83 0.58 -2.47; O 1.25 -2.13 2.03; O -1.81 2.44 1.14; Zr 2.55 2.01 0.43; O 1.81 2.43 -1.50; O -1.03 2.90 -1.55; Zr -3.19 1.38 -0.15; Zr 1.38 -3.21 0.22; Zr 1.83 -0.40 3.02; O -2.59 -1.51 -1.93"}, "cell 2": {"from_its_crystal_eV": 0.33, "charge_correction_in_that_eV": 0.6, "film's_bonds_changed": {"broken": {"Zr–O": 5}, "made": {"Zr–O": 5}}, "neighbours_Å": "O 1.77, O 1.99, O 2.04, O 2.10, O 2.31, O 2.41", "guest's_Bader_charge_e": 1.7, "cell's_moment_μB": 4.0, "guest's_Hirshfeld_moment_μB": 3.04, "lowest_empty_level": {"over_the_film's_valence_edge_eV": 1.17, "share_on_the_guest": 0.74}, "atoms_within_3.6_Å_of_the_guest_xyz": "O -1.19 -0.03 -1.31; O 0.88 1.00 1.48; O -0.63 -1.62 1.06; O 1.37 -1.44 -0.67; O -1.64 1.45 0.75; O 0.70 2.00 -1.15; Zr 0.48 -3.18 0.30; Zr -2.24 1.98 -1.25; Zr 1.30 2.96 0.47; Zr -0.87 1.62 2.72"}, "cell 3": {"from_its_crystal_eV": 0.32, "charge_correction_in_that_eV": 0.37, "film's_bonds_changed": {"broken": {"Zr–O": 11}, "made": {"Zr–O": 11}}, "neighbours_Å": "O 1.78, O 1.84, O 1.87, O 1.89", "guest's_Bader_charge_e": 1.5, "cell's_moment_μB": 2.0, "guest's_Hirshfeld_moment_μB": 1.79, "highest_filled_level": {"over_the_film's_valence_edge_eV": -0.09, "share_on_the_guest": 0.63}, "lowest_empty_level": {"over_the_film's_valence_edge_eV": 1.48, "share_on_the_guest": 0.49}, "atoms_within_3.6_Å_of_the_guest_xyz": "O 0.91 -1.48 -0.41; O 0.34 -0.22 1.79; O -0.85 -0.31 -1.64; O -0.21 1.85 -0.32; O -2.29 0.64 1.65; Zr -2.09 1.49 -1.42; O 1.70 0.92 -2.28; Zr -0.08 -2.35 -2.05; O 2.56 1.57 0.92; O -1.63 -2.29 1.44; Zr 1.86 2.46 -0.82; Zr -0.81 1.00 3.24; Zr 2.40 0.33 2.58"}}}}, "charges_with_no_value": {"−1": "In r²SCAN an electron lies in the film, away from the guest, in most or all of the cells.", "0": "In r²SCAN an electron lies in the film, away from the guest, in most or all of the cells."}, "run_times": ["the guest's starting places, by geometry alone, 3 runs: 6 to 7 s each on 4 vCPUs (AMD EPYC, Intel Xeon).", "relaxations with a learned potential, and not DFT, 30 runs (109 atoms): 4 to 18 s each on one shared H100.", "relaxations at each charge, in r²SCAN at the searches' cutoff, in our DFT code, 3 runs (109 atoms): 5,781 to 8,343 s each on 16 vCPUs (Intel Xeon 6975P-C).", "relaxations at each charge, in r²SCAN at the searches' cutoff, in our DFT code, 11 runs (109 atoms): 767 to 4,274 s each on 4 vCPUs (AMD EPYC 9755).", "single points in r²SCAN, then r²SCAN+rVV10, then PBEsol, with the search for lower states, in our DFT code, 12 runs (108 to 109 atoms): 92 to 1,000 s each on 8 vCPUs (AMD EPYC, AMD EPYC 9755, Intel Xeon, Intel Xeon Platinum 8488C).", "single points in HSE06, then DD-PBE0, with the search for lower states, in our DFT code, 3 runs (108 atoms): 14 to 18 s each on one H200.", "relaxations of the film with the guest taken out, in r²SCAN at the searches' cutoff, in our DFT code, 4 runs (108 atoms): 162 to 348 s each on 4 vCPUs (AMD EPYC 9755).", "single points in r²SCAN, with the search for lower states, in our DFT code, 3 runs (108 atoms): 70 to 252 s each on 8 vCPUs (AMD EPYC 9755).", "single points in HSE06, then DD-PBE0, with the search for lower states, in our DFT code, 9 runs (109 atoms): 36 to 80 s each on one H100.", "the free atom in r²SCAN, in our DFT code (1 atoms): 367 s on 8 vCPUs (AMD EPYC).", "the free atom in r²SCAN+rVV10, in our DFT code (1 atoms): 169 s on 8 vCPUs (AMD EPYC).", "the free atom in PBEsol, in our DFT code (1 atoms): 37 s on 8 vCPUs (AMD EPYC).", "the free atom in HSE06, in our DFT code (1 atoms): 197 s on 8 vCPUs (AMD EPYC).", "the free atom in DD-PBE0, in our DFT code (1 atoms): 172 s on 8 vCPUs (AMD EPYC).", "the guest's own crystal, relaxed in r²SCAN, in our DFT code (2 atoms): 24 s on 8 vCPUs (AMD EPYC).", "the guest's own crystal, relaxed in r²SCAN+rVV10, in our DFT code (2 atoms): 17 s on 8 vCPUs (AMD EPYC).", "the guest's own crystal, relaxed in PBEsol, in our DFT code (2 atoms): 10 s on 8 vCPUs (AMD EPYC)."]}